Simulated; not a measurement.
{"material": "A free film of polar orthorhombic (Pca2₁) ZrO2 with (001) faces, 12 layers of cations thick, at its crystal's own lattice, with 2 × (H2O taken up) on each face of the cell, with 1 × (H⁺ taken off on the polarisation's positive face and H⁺ added on its negative one) in the cell", "series": ["A free film of polar orthorhombic (Pca2₁) ZrO2 with (001) faces, at its crystal's own lattice, with 2 × (H2O taken up) on each face of the cell, with 1 × (H⁺ taken off on the polarisation's positive face and H⁺ added on its negative one) in the cell. What changes is the thickness.", "A free film of a compound in the phase polar orthorhombic (Pca2₁) with (001) faces, 12 layers of cations thick, at its crystal's own lattice, with 2 × (H2O taken up) on each face of the cell, with 1 × (H⁺ taken off on the polarisation's positive face and H⁺ added on its negative one) in the cell. What changes is the compound."], "method": "Plane-wave PAW DFT in VASP 6.6.1, with static nuclei and a 600 eV cutoff, on a neutral periodic film of Zr24O52H8 with 14 Å of vacuum and a dipole correction. It was cut from the crystal's r²SCAN+rVV10 structure (indexed on a cell of 5.273, 5.062 and 5.085 Å at 90.0°, 90.0° and 90.0°), with a face of 5.062 × 5.273 Å at 90.0°. Energies are on a 2×2 k-mesh that is shifted off Γ. Levels are on a 2×2 one with Γ, which can miss a band's edge, and so are HSE06's energies, as differences from r²SCAN+rVV10's. One-shot HSE06 is HSE06's energy and levels on r²SCAN+rVV10's orbitals, without self-consistency. There is no vibrational energy, substrate or electrode. The learned potential PET-MAD, with an electrostatic term of ours, relaxed 1086 arrangements of a face on 1 cut of the crystal, with the inside held, and then 44 whole films. It also relaxed 2 starts made from the forms that like films take at another thickness or strain, in a smaller cell or in a like compound. With steps from PET-MAD, r²SCAN+rVV10 relaxed 4 structures, and this is the lowest that keeps the phase. The others ended +0.07, +0.07 and +0.12 eV from it. No larger cell was searched, and no other phase unless this film or a like one fell into it. Every atom was free, with no symmetry. The other functionals' values are single points on that structure and on its crystal's. By our own marks, a film keeps its phase if at most a twentieth of its middle layers' bonds break, as few are new, and as vectors they lie within 0.35 Å of the crystal's on average. A bond that moves by over 1.2 Å counts as broken.", "known_errors": ["We have no measured energy for this sort of ending.", "The crystals' ionisation energies in HSE06, one-shot or self-consistent, against 9 from photoemission on oxides and GaN: 7% off on average (our mark is 10%), and 3 are too large in size; the changes between them are 71% off (mark 50%), and 24 of 27 go the right way. This missed our marks.", "A search with twice the effort, from another seed, found a lower form, by over 0.02 J/m², in 3 of 34 films with an ending or moved ions that keep their phase. The largest gain was 0.09 J/m², or 8% of their mean surface energy.", "The records give the forms so found, but a film with no such start may have missed as much.", "With hydrogen on the faces, the levels depend on which of several nearly tied arrangements is lowest. In 33 of our first 94 watered films with several forms, those within 0.1 eV of each other differed by over 0.5 eV in the vacuum's step, and by up to 1.9 eV, or 30% of an ionisation energy.", "In PBEsol, Quantum ESPRESSO's energies for each area differ from VASP's by 1.1% on average, in 82 of our bare films.", "On average over the 319 of our bare ZrO2 films that had both, one-shot HSE06 differs from self-consistent HSE06 by 0.2% in the energy for each area, +0.05 eV (+0.6%) in the ionisation energy and +0.12 eV (+2.4%) in the gap."], "doubts": ["Some of these results are doubtful; see the notes after them."], "thickness_at_the_crystal's_density_nm": 3.05, "r²SCAN+rVV10_phase": "Of the 70 bonds that its middle has as cut, it has broken 0, and it has made 0 new. As vectors they lie 0.03 Å from the crystal's. The coordination there is 6.8. So it keeps its phase.", "energies": {"about": "The film's energy over that of its crystal and the gases, for the area of its two faces, so it's their mean. The cell takes up 4 H2O, as free molecules at 0 K.", "surface_energy_J_per_m2": {"r²SCAN+rVV10": -0.19, "r²SCAN": -0.225, "PBEsol": -0.283, "LDA": -0.599, "one-shot HSE06": -0.087}, "the_compound's_usual_phase": "monoclinic (P2₁/c)", "the_film's_energy_over_that_phase's_crystal_and_the_gases_meV_per_cation": {"r²SCAN+rVV10": 8.3, "r²SCAN": 18.8, "PBEsol": 13.0, "LDA": -43.1, "one-shot HSE06": 50.3}, "its_own_crystal's_part_of_that_meV_per_cation": {"r²SCAN+rVV10": 34.8, "r²SCAN": 50.0, "PBEsol": 52.3, "LDA": 40.1, "one-shot HSE06": 62.4}, "coverage": "7.49 × (H2O taken up) per nm²", "energy_of_the_change_from_the_bare_film_eV": {"for": "the whole cell", "r²SCAN+rVV10": -7.031, "r²SCAN": -5.92, "PBEsol": -5.957, "LDA": -8.382, "one-shot HSE06": -4.807, "methods_agree_on_the_sign": "yes"}}, "r²SCAN+rVV10_stress": {"about": "The film's stress beyond its crystal's, as the mean of its two faces. It's positive where a face would shrink, and x is along the cell's first axis.", "surface_stress_N_per_m": {"xx": 0.51, "yy": -0.82, "xy": 1.04}}, "r²SCAN+rVV10_polarisation": {"the_crystal's_bound_charge_by_formal_charges": "0.91 e on each face of the cell (55 μC/cm²), positive on the bottom", "opposite_charge_of_the_moved_ions_e": 1, "cations'_mean_shift_against_the_anions_along_x_y_and_the_normal_A": {"in_the_crystal": [0.0, 0.0, -0.289], "in_the_film's_middle": [0.0, 0.0, -0.313]}, "about_that_shift": "The film's is the crystal's, plus the mean change in each middle cation's offset from the centre of the 8 anions that are its nearest in the unstrained crystal.", "that_shift_in_the_middle_along_the_crystal's_as_percent_of_it": 108}, "levels_eV": {"the_top's_vacuum_over_the_bottom's": {"r²SCAN+rVV10": -0.91, "r²SCAN": -0.92, "PBEsol": -0.79, "LDA": -0.8}, "about_the_edges": "Against the vacuum beside each face. The film's own edges are its last filled and first empty levels, wherever in the film they lie. The crystal's edges are those of the bulk, placed by the mean potential at the middle layers' cations, so they leave out surface states and confinement.", "the_film's_own_edges": {"r²SCAN+rVV10": {"top": {"ionisation_energy": 5.11, "electron_affinity": 1.2}, "bottom": {"ionisation_energy": 6.05, "electron_affinity": 2.14}, "gap": 3.91}, "one-shot HSE06": {"top": {"ionisation_energy": 5.87, "electron_affinity": 0.72}, "bottom": {"ionisation_energy": 6.81, "electron_affinity": 1.66}, "gap": 5.14}}, "the_crystal's_edges": {"r²SCAN+rVV10": {"top": {"ionisation_energy": 5.29, "electron_affinity": 0.91}, "bottom": {"ionisation_energy": 6.23, "electron_affinity": 1.85}, "gap": 4.38}, "one-shot HSE06": {"top": {"ionisation_energy": 6.04, "electron_affinity": 0.43}, "bottom": {"ionisation_energy": 6.98, "electron_affinity": 1.37}, "gap": 5.61}}}, "r²SCAN+rVV10_structure": {"about": "Coordinations are Hoppe's effective ones, with their weighted bond lengths. An anion's charge is Bader's, with its hydrogens'. A face's anions are those down to 1.2 Å under its outer layer of cations.", "space_group_within_0.05_A": "P1", "its_cut_leaves_two_like_faces": false, "the_crystal": {"coordination": 6.8, "bond_A": 2.148, "bader_charge_e": 2.68, "anions": ["4 O on 3 cations at 2.12 Å, -1.33 e", "4 O on 4 cations at 2.19 Å, -1.35 e"]}, "layers_of_cations_from_the_top": {"coordination": [6.7, 6.7, 6.8, 6.8, 6.8, 6.8, 6.8, 6.8, 6.8, 6.8, 6.8, 6.7], "bond_A": [2.147, 2.148, 2.148, 2.148, 2.148, 2.149, 2.149, 2.149, 2.149, 2.149, 2.15, 2.147], "bader_charge_e": [2.69, 2.68, 2.68, 2.68, 2.68, 2.68, 2.68, 2.68, 2.68, 2.68, 2.68, 2.69]}, "spacings_between_them_A": [2.528, 2.547, 2.539, 2.54, 2.539, 2.54, 2.539, 2.538, 2.539, 2.529, 2.537], "their_changes_from_the_crystal's_percent": [-0.6, 0.2, -0.1, -0.1, -0.1, -0.1, -0.1, -0.2, -0.1, -0.5, -0.2], "each_face's_anions_and_any_foreign_ones_inside": {"top": ["2 O on 3 cations at 2.11 Å, -1.32 e", "1 O on 4 cations at 2.20 Å, -1.35 e", "1 OH on 1 cation at 2.16 Å, -0.70 e", "2 OH on 2 cations at 2.20 Å, -0.69 e", "1 OH2 on 1 cation at 2.28 Å, -0.02 e"], "bottom": ["1 O on 2 cations at 2.03 Å, -1.30 e", "3 OH on 2 cations at 2.18 Å, -0.69 e"]}, "cell_A": [[5.062, 0.0, 0.0], [0.0, 5.273, 0.0], [0.0, 0.0, 46.6]], "fractional_positions": {"H": "0.9322 0.1499 0.8499; 0.4676 0.3079 0.8432; 0.9840 0.7495 0.8402; 0.8233 0.4982 0.8318; 0.3035 0.9433 0.8300; 0.7966 0.9960 0.1750; 0.2874 0.3966 0.1706; 0.5250 0.7432 0.1501", "O": "0.0041 0.5630 0.8357; 0.9794 0.0397 0.8344; 0.5390 0.3396 0.8244; 0.4473 0.8363 0.8228; 0.9331 0.3564 0.7811; 0.0524 0.8516 0.7801; 0.4531 0.2339 0.7708; 0.5395 0.7316 0.7701; 0.9289 0.1334 0.7271; 0.0698 0.6324 0.7269; 0.4611 0.2693 0.7156; 0.5372 0.7693 0.7154; 0.0712 0.8690 0.6730; 0.9272 0.3691 0.6730; 0.4595 0.2334 0.6607; 0.5389 0.7336 0.6607; 0.9265 0.1314 0.6187; 0.0719 0.6313 0.6187; 0.4594 0.2671 0.6061; 0.5387 0.7671 0.6061; 0.0719 0.8701 0.5642; 0.9260 0.3703 0.5642; 0.4592 0.2346 0.5516; 0.5386 0.7346 0.5515; 0.9259 0.1314 0.5098; 0.0720 0.6313 0.5097; 0.4592 0.2671 0.4970; 0.5386 0.7671 0.4970; 0.0721 0.8705 0.4553; 0.9256 0.3707 0.4553; 0.4591 0.2348 0.4425; 0.5387 0.7348 0.4425; 0.9254 0.1309 0.4008; 0.0723 0.6310 0.4008; 0.4588 0.2668 0.3880; 0.5386 0.7668 0.3880; 0.9239 0.3718 0.3466; 0.0724 0.8707 0.3463; 0.4582 0.2346 0.3335; 0.5385 0.7352 0.3334; 0.9231 0.1289 0.2926; 0.0750 0.6277 0.2921; 0.4587 0.2659 0.2791; 0.5411 0.7642 0.2788; 0.0849 0.8793 0.2392; 0.9224 0.3738 0.2383; 0.4618 0.2347 0.2247; 0.5477 0.7386 0.2237; 0.0794 0.6286 0.1877; 0.9141 0.1203 0.1846; 0.4305 0.2703 0.1703; 0.5727 0.7751 0.1697", "Zr": "0.7287 0.0327 0.7968; 0.2655 0.5369 0.7958; 0.7358 0.4699 0.7421; 0.2626 0.9697 0.7421; 0.7319 0.0314 0.6874; 0.2670 0.5312 0.6874; 0.7321 0.4693 0.6329; 0.2662 0.9692 0.6329; 0.7316 0.0320 0.5784; 0.2666 0.5318 0.5784; 0.2663 0.9696 0.5239; 0.7314 0.4697 0.5239; 0.7314 0.0322 0.4694; 0.2664 0.5321 0.4694; 0.2663 0.9696 0.4149; 0.7313 0.4696 0.4149; 0.2662 0.5320 0.3605; 0.7315 0.0322 0.3604; 0.7315 0.4695 0.3061; 0.2673 0.9680 0.3059; 0.7355 0.0337 0.2520; 0.2671 0.5319 0.2514; 0.2744 0.9580 0.1975; 0.7320 0.4666 0.1971"}}, "notes_on_the_results": {"doubts": ["The bare film leaves this phase, so the energy of the change from it includes that, and is only rough. "]}, "run_times": ["a crystal's r²SCAN+rVV10 relaxation in VASP, with steps from PET-MAD, 2 runs (12 atoms): 274 to 1,361 s each on 16 vCPUs (AMD EPYC).", "a search of the faces with the learned potential PET-MAD, 5 runs (72 to 84 atoms): 364 to 960 s each on 16 vCPUs (Intel Xeon).", "a film's r²SCAN+rVV10 relaxation in VASP, with steps from PET-MAD, 30 runs (72 to 84 atoms): 700 to 8,043 s each on 32 vCPUs (AMD EPYC, Intel Xeon).", "relaxations with the learned potential PET-MAD, 3 runs (72 to 84 atoms): 40 to 149 s each on 8 vCPUs (AMD EPYC).", "a film's single points in VASP, in r²SCAN+rVV10, r²SCAN, PBEsol and the LDA, with Bader's charges by critic2, 2 runs (72 to 84 atoms): 1,120 to 1,903 s each on 32 vCPUs (AMD EPYC, Intel Xeon).", "a film's one-shot HSE06 single point in VASP, after one in r²SCAN+rVV10, 2 runs (72 to 84 atoms): 1,513 to 1,907 s each on 16 vCPUs (AMD EPYC, Intel Xeon).", "a crystal's single points in VASP, in r²SCAN+rVV10, r²SCAN, PBEsol and the LDA, with Bader's charges by critic2 (12 atoms): 222 s on 8 vCPUs (AMD EPYC).", "a crystal's one-shot HSE06 single point in VASP, after one in r²SCAN+rVV10, 3 runs (12 atoms): 152 to 197 s each on 8 vCPUs (AMD EPYC).", "a crystal's single points in VASP, in r²SCAN+rVV10, r²SCAN, PBEsol and the LDA, with Bader's charges by critic2, 2 runs (12 atoms): 179 to 240 s each on 16 vCPUs (AMD EPYC).", "a film's relaxation in VASP, with steps from PET-MAD, with no result: 6,847 s on 32 vCPUs (AMD EPYC).", "a film's relaxation in VASP, with steps from PET-MAD, with no result as it stopped with an error: 8,448 s on 32 vCPUs (AMD EPYC).", "a molecule's r²SCAN+rVV10 relaxation in VASP, and its single points in the other functionals (3 atoms): 457 s on 16 vCPUs (AMD EPYC)."]}